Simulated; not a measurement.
{"formula": "Tl3Tb2SbSe6", "space_group": "C2/m", "property": "relaxed structure and formation energy", "method": {"name": "r²SCAN+rVV10", "program": "our DFT code"}, "notes": ["A learned potential took the relaxation's first steps, and DFT finished it. No distortion of lower symmetry was looked for, except any that an order of spins or orbitals brings, so the crystal may be unstable against one.", "The values with spin–orbit coupling rest on a further run, with no atom moved. All the others leave it out. In our tests on six compounds, our DFT code and VASP differed by 0.01 eV per atom on average in the coupling's effect on the formation energy.", "The hull is built from a list of measured and predicted phases of these elements, in the same method. Most of those were relaxed by a learned potential and then loosely by DFT, which in a few left the potential's cell as it was.", "A label such as Tl1 counts that element's sites, in the structure's order.", "Our list of phases has no other structure of this formula, so none was compared.", "Tb is calculated as trivalent, with its 4f electrons held in the core, so their moment and levels are left out. Its PAW file is pslibrary's, regenerated with an added f projector that was set by agreement with VASP.", "Holding 4f in the core leaves false steps in formation energy from one lanthanide to the next. The energy above the hull mostly cancels these steps. A frozen 4f shell overstates the lanthanides' contraction. In our r²SCAN tests against measured cells, insulators' volumes were typically 2% too large with Pr or Nd and 1 to 2% too small with Dy to Tm, against 0.5% too large with Y, La or Lu.", "Without spin–orbit coupling, a narrow gap in r²SCAN+rVV10 of a compound of Sb, Te, Hg or Tl can be too wide as well as too narrow.", "With spin–orbit coupling a gap in r²SCAN+rVV10 is usually too narrow, so it needn't be nearer the real one than the gap without.", "Its values with spin–orbit coupling are our DFT code's without it, plus the changes that VASP finds in r²SCAN, since our DFT code can't add it with our PAW files that hold 4f electrons in the core."], "structure": {"cell": {"a": 7.2, "b": 12.478, "c": 7.998, "beta": 107.46}, "sites": [["Tl", "2a", 0, 0, 0], ["Tl", "4g", 0, 0.3318, 0], ["Tb", "4h", 0, 0.1666, 0.5], ["Sb", "2d", 0, 0.5, 0.5], ["Se", "4i", 0.2361, 0, 0.7087], ["Se", "8j", 0.2357, 0.3333, 0.707]], "relaxed_in": "r²SCAN+rVV10", "before_relaxation": {"source": "a calculated one from the Alexandria database", "space_group": "C2/m", "cell": {"a": 7.3, "b": 12.65, "c": 8.092, "beta": 107.49}, "sites": [["Tl", "2a", 0, 0, 0], ["Tl", "4g", 0, 0.3317, 0], ["Tb", "4h", 0, 0.1666, 0.5], ["Sb", "2d", 0, 0.5, 0.5], ["Se", "4i", 0.2354, 0, 0.7066], ["Se", "8j", 0.2349, 0.3333, 0.7049]]}}, "values": {"formation_energy_eV_per_atom": -1.2, "energy_above_hull_meV_per_atom": 3, "band_gap_eV": 0.79, "gap_is_direct": false, "least_direct_gap_eV": 1.45, "density_g_per_cm3": 7.4, "volume_Å3_per_atom": 28.56, "magnetic_order_without_4f_moments": "none", "formation_energy_with_spin_orbit_eV_per_atom": -1.166, "band_gap_with_spin_orbit_eV": 0.66, "least_direct_gap_with_spin_orbit_eV": 1.33, "dimensions_of_bonding": 3, "is_polar": false, "nearest_neighbours_Å": {"Sb–Se": 2.87, "Tb–Se": 2.87, "Tl–Se": 3.27}, "neighbours": {"Tl1": "6 Se (2 at 3.27 and 4 at 3.28 Å) [TlSe₆ octahedron, angles 79 to 101°]", "Tl2": "6 Se (2 at 3.27 and 4 at 3.28 Å) [TlSe₆ octahedron, angles 79 to 102°]", "Tb": "6 Se (4 at 2.87 and 2 at 2.88 Å) [TbSe₆ octahedron]", "Sb": "6 Se (4 at 2.87 and 2 at 2.88 Å) [SbSe₆ octahedron]", "Se1": "2 Tb at 2.88 Å, 1 Sb at 2.88 Å and 3 Tl (1 at 3.27 and 2 at 3.28 Å)", "Se2": "2 Tb at 2.87 Å, 1 Sb at 2.87 Å and 3 Tl (1 at 3.27 and 2 at 3.28 Å)"}, "lowest_mixture_of_other_formulas": [{"formula": "TlTbSe2", "space_group": "R-3m", "share_of_atoms": 0.667, "formation_energy_eV_per_atom": -1.609, "structure_is_from": "the Materials Project"}, {"formula": "TlSbSe2", "space_group": "P2_1/m", "share_of_atoms": 0.333, "formation_energy_eV_per_atom": -0.389, "structure_is_from": "the Materials Project"}], "energy_above_that_mixture_meV_per_atom": 3}, "notes_on_the_results": {"notes": ["Through its 6 Se, each Tl shares edges with 6 Tl, 4 Tb and 2 Sb, and corners with 4 Tb and 2 Sb. Through its 6 Se, Tb shares edges with 6 Tl, 3 Tb and 3 Sb, and corners with 6 Tl. Through its 6 Se, Sb shares edges with 6 Tl and 6 Tb, and corners with 6 Tl.", "The formation energy is relative to hcp Tl, hcp Tb (taken without spin, though weak 5d moments would lower that metal by about 20 meV per atom in r²SCAN with 4f frozen), rhombohedral Sb and trigonal Se.", "No moments survive from a start with parallel spins.", "The band gap is indirect, from the zone-boundary point k = (0, 0, 0.5) to the zone-boundary point k = (0, 1, 0). The least direct gap lies at the zone-boundary point k = (0, 1, 0). Here k is in the reciprocal axes of the conventional cell.", "In VASP's r²SCAN, the gap with spin–orbit coupling is 0.70 eV, against 0.84 eV without it. Its band edges weren't searched for again with spin–orbit coupling, so its gap with that may be too wide."], "on_the_method": {"known_error": "On compounds with a large volume per atom in our tests, it missed measured formation enthalpies by 0.06 eV per atom and volumes by 1.7% on average. Its competing phases and elements may have used any of our builds. Put on one zero, their energies agreed within 0.13 meV per atom in nine of ten, but about one magnetic run in fifty ended in another state."}}, "run_times": {"relaxation_and_ground_state": ["The learned potential PET-OMat, first guess at the structure, which DFT may not use (12 atoms): 8 s on 4 vCPUs (AMD EPYC).", "Our DFT code, r²SCAN+rVV10 single point (12 atoms, 30 k-points, spin-polarised): 41 s on 4 vCPUs (Intel Xeon).", "Our DFT code, r²SCAN+rVV10 relaxation, 2 runs (12 atoms): 13 s (30 k-points, 5 steps) and 21 s (5×5×5 k-mesh, 4 steps) on 16 vCPUs (Intel Xeon).", "Our DFT code, r²SCAN+rVV10 single point with band energies, 3 runs (12 atoms, 80 k-points): from 8 s (bands at 9 k-points) to 30 s (bands at 131 k-points) on 16 vCPUs (Intel Xeon), summing to 47 s."]}}